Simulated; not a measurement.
{"formula": "Ce6Si4S17", "space_group": "P-1", "property": "the gap and the moments in HISS, a hybrid with two range separations", "method": {"name": "a middle-range hybrid, starting from the crystal as relaxed in r²SCAN", "program": "dft", "run_in": "HISS", "in_general": "HISS has exact exchange only at middle range (Lucero et al., 2012). Spin–orbit coupling and zero-point motion are left out. Allowing for those, in our tests it usually beat HSE06 in main-group semiconductors above 1.5 eV (tetrahedral ones mostly within 0.3), copper and silver halides, and wide-gap ionic crystals, though there it stays too narrow. Narrower gaps were too wide, and transition-metal oxides' by up to 3 eV. The DFT code gives the levels and the moments, and our own scripts find the band edges among them.", "caveats": ["The authors of HISS fitted its three parameters partly to the band gaps of a small set of solids, and this crystal may have been among them."]}, "notes": ["The DFT code calculated the crystal as relaxed in r²SCAN, with no atom moved and in its magnetic order, in HISS, which has exact exchange only at middle range, on PBE: at most 36%, where two electrons are 0.8 Å apart, and none where they meet or are far apart."], "structure": {"cell": {"a": 9.004, "b": 10.058, "c": 14.372, "alpha": 82.14, "beta": 86.82, "gamma": 89.3}, "sites": [["Ce", "2i", 0.0209, 0.2692, 0.4591], ["Ce", "2i", 0.0826, 0.5804, 0.1668], ["Ce", "2i", 0.1057, 0.8827, 0.8176], ["Ce", "2i", 0.3311, 0.9124, 0.342], ["Ce", "2i", 0.3686, 0.5671, 0.6759], ["Ce", "2i", 0.4472, 0.2376, 0.0009], ["Si", "2i", 0.231, 0.9384, 0.0985], ["Si", "2i", 0.2488, -0.0021, 0.5842], ["Si", "2i", 0.2513, 0.5589, 0.9241], ["Si", "2i", 0.2741, 0.5586, 0.3938], ["S", "2i", 0.0101, 0.8737, 0.1141], ["S", "2i", 0.0152, 0.9934, 0.6232], ["S", "2i", 0.0424, 0.6474, 0.9524], ["S", "2i", 0.0696, 0.6445, 0.7219], ["S", "2i", 0.1063, 0.7003, 0.3456], ["S", "2i", 0.1861, 0.4819, 0.5314], ["S", "2i", 0.2482, 0.1133, 0.1667], ["S", "2i", 0.2568, 0.3858, 0.8521], ["S", "2i", 0.2945, 0.8072, 0.5408], ["S", "2i", 0.2983, 0.4112, 0.3039], ["S", "2i", 0.3084, 0.1316, 0.4632], ["S", "2i", 0.3212, 0.9814, 0.9572], ["S", "2i", 0.3395, 0.4999, 0.0569], ["S", "2i", 0.3557, 0.0256, 0.7061], ["S", "2i", 0.3666, 0.7839, 0.1657], ["S", "2i", 0.3833, 0.7097, 0.8402], ["S", "2i", 0.4809, 0.6539, 0.3943]], "relaxed_in": "r²SCAN", "starting_structure": "a measured one from the Crystallography Open Database"}, "values": {"band_gap_by_HISS_in_eV": 4.05, "excess_of_the_least_direct_gap_over_the_band_gap_by_HISS_in_eV": 0.04}, "notes_on_the_results": {"notes": ["Band gap (HISS): 4.05 eV, indirect, from the zone-boundary point k = (0, 0.5, 0.5) to the zone-boundary point k = (0.5, 0.5, 0.5). Both edges belong to the majority spin. The least direct gap within one spin is 4.09 eV, at a point near k = (−0.25, 0.5, 0.25). r²SCAN's own gap is 0.58 eV, and direct, at Γ. Here k is in the reciprocal axes of the conventional cell.", "Moments in HISS: Ce1 0.98 (0.98 before), Ce2 0.99 (0.99 before), Ce3 0.99 (1.00 before), Ce4 0.99 (1.00 before), Ce5 0.99 (1.00 before), Ce6 0.99 (1.00 before) μB, with a net moment of 2.00 μB per formula unit."]}, "run_times": {"this_calculation": ["HISS single point with band energies, with its SCF unconverged, 2 runs (54 atoms, 4 k-points, bands at 6 k-points, spin-polarised): 3.6 to 6.1 min each on 32 vCPUs (AMD EPYC).", "PBEsol+U single point, with its SCF unconverged, 2 runs (54 atoms, 4 k-points, spin-polarised): 7.7 to 25 min each on 16 vCPUs (AMD EPYC).", "PBEsol+U single point, 2 runs (54 atoms, 4 k-points, spin-polarised): 43 s to 25 min each on 16 vCPUs (AMD EPYC).", "PBEsol+U search for the lowest filling of the orbitals (54 atoms, 4 k-points, spin-polarised, light settings): 17 min on 16 vCPUs (AMD EPYC).", "HISS single point with band energies (54 atoms, 4 k-points, bands at 6 k-points, spin-polarised): 85 min on 32 vCPUs (AMD EPYC).", "Together these used 70 vCPU-hours."]}}